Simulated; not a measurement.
{"material": "amorphous Lu₀.₉Si₀.₁O₁.₅₅ on GaN", "family": "amorphous insulators on GaN and silicon carbide", "design": {"channel": "GaN", "host": "Lu", "guest": "Si", "share": 0.1, "nitrogen": 0}, "what": "one cell of amorphous Lu₀.₉Si₀.₁O₁.₅₅", "formula": "Lu36O62Si4", "method": "Quenched from the melt with the learned potential PET-MAD, which also gave the vibrations, and relaxed with its cell in r²SCAN (our DFT code). The gap with vibrations is from one snapshot, so its difference from the gap at rest is noisy. A gap is at Γ. It passes over one filled level for every 20 anions, and up to as many empty ones that are spread over fewer than ten atoms. The optical permittivity is from r²SCAN in VASP.", "check_against_measurements": {"summary": "Barriers for holes were compared with 18 photoemission values from three groups, mostly of simple oxides on GaN. A change of insulator within one group's values was 0.63 eV off, against 1.03 eV for predicting no change, but among the metal oxides alone it was hardly better than predicting no change. Barriers for electrons failed the same check (1.6 eV off, no better than no change), and oxynitrides, the interface's own dipole and the other properties are unchecked.", "properties": {"barrier for holes": {"bar": "missed, with an error in a change of 0.63 eV, where 0.5 was allowed and predicting no change gives 1.03", "least_change_taken_as_resolved": "0.65 eV"}}, "failed": {"barrier for electrons": "an error in a change of 1.63 eV, against a bar of 0.50 and 1.60 for predicting no change"}}, "known_limit": "Against 12 measured cases on GaN and SiC, ten of this method's conduction edges were within about 0.8 eV, as often high as low. MgO's was about 3 eV too low, and that of an oxide of Al and Ti 1.5 eV too high. So a change in the barrier for electrons between insulators was no better than predicting none.", "caveats": ["By our own rule, a cell is partly crystallised if its cations' strongest Bragg peak is over half a perfect crystal's. Glassy ones have 0.15 to 0.4 of it, and some lie between.", "The hybrid's gaps of these glasses can miss those of real films by about 2 eV either way. Silica's is 9.9 eV against a measured 8.9 (Afanas'ev and Stesmans, 2000), and MgO's barriers on GaN are 2.3 eV for holes and 0.1 for electrons, against a measured 1.2 and 2.8 (Supardan and colleagues, 2019)."], "quench_ps": 14.1, "partly_crystallised": false, "density_g_cm3": 8.512, "optical_permittivity_zz": 3.442, "gap_ev": {"r2scan": 3.821, "hse06": 4.992, "dielectric_dependent_pbe0": 6.102, "dielectric_dependent_pbe0_with_vibrations": 5.883}, "cations": {"Lu": {"anions_around": 6.167, "median_bond_angstrom": 2.229}, "Si": {"anions_around": 4.0, "median_bond_angstrom": 1.639}}, "largest_force_left_ev_angstrom": 0.031, "structure_from_learned_potential": {"lattice_angstrom": [[11.283, 0.0, 0.0], [0.0, 11.283, 0.0], [0.0, 0.0, 11.283]], "sites_fractional": [["O", 0.0041, 0.4231, 0.795], ["Lu", 0.6695, 0.0763, 0.7993], ["Lu", 0.1304, 0.3273, 0.3948], ["Lu", 0.6912, 0.9401, 0.4308], ["O", 0.8332, 0.9692, 0.787], ["O", 0.2891, 0.662, 0.3728], ["O", 0.7582, 0.2452, 0.8903], ["Lu", 0.3961, 0.8102, 0.4278], ["Lu", 0.0258, 0.5116, 0.6138], ["Lu", 0.3339, 0.7737, 0.0307], ["O", 0.9681, 0.0446, 0.1344], ["O", 0.0212, 0.7002, 0.6078], ["Lu", 0.6695, 0.5233, 0.555], ["Lu", 0.9242, 0.0287, 0.6369], ["O", 0.2906, 0.9548, 0.0417], ["O", 0.1519, 0.7481, 0.1225], ["O", 0.8118, 0.7819, 0.1007], ["O", 0.2401, 0.9227, 0.5124], ["Lu", 0.1417, 0.0733, 0.0012], ["O", 0.0075, 0.6063, 0.0065], ["Lu", 0.4975, 0.5654, 0.0578], ["Lu", 0.8874, 0.5049, 0.3388], ["O", 0.604, 0.9015, 0.7558], ["O", 0.5089, 0.1358, 0.0502], ["O", 0.6238, 0.6656, 0.6626], ["Lu", 0.3822, 0.0527, 0.1774], ["O", 0.0671, 0.5079, 0.4185], ["Lu", 0.8165, 0.6085, 0.0239], ["O", 0.2706, 0.1893, 0.0954], ["Lu", 0.4772, 0.3023, 0.6476], ["O", 0.8532, 0.403, 0.5767], ["O", 0.5917, 0.9866, 0.2088], ["Lu", 0.9626, 0.1012, 0.3176], ["O", 0.641, 0.3983, 0.7001], ["O", 0.0528, 0.9139, 0.3611], ["O", 0.8191, 0.6139, 0.471], ["O", 0.5703, 0.2151, 0.4882], ["Lu", 0.8577, 0.1923, 0.0421], ["O", 0.8169, 0.8746, 0.5582], ["O", 0.4435, 0.4012, 0.9618], ["O", 0.2115, 0.3757, 0.9469], ["Si", 0.4591, 0.1191, 0.4662], ["Lu", 0.6627, 0.7631, 0.225], ["O", 0.8656, 0.383, 0.0917], ["Si", 0.088, 0.7249, 0.9928], ["O", 0.229, 0.1349, 0.8378], ["Lu", 0.0372, 0.408, 0.0057], ["O", 0.0197, 0.2193, 0.9568], ["O", 0.5228, 0.2014, 0.8054], ["Lu", 0.4733, 0.7646, 0.7383], ["O", 0.4751, 0.4573, 0.5222], ["O", 0.9362, 0.2872, 0.3526], ["Lu", 0.969, 0.8392, 0.1944], ["O", 0.3689, 0.1519, 0.5745], ["O", 0.9825, 0.6713, 0.2821], ["O", 0.8059, 0.7241, 0.8742], ["O", 0.1618, 0.3675, 0.5741], ["O", 0.2068, 0.568, 0.692], ["O", 0.3381, 0.3582, 0.7545], ["Lu", 0.3729, 0.2282, 0.9209], ["O", 0.7427, 0.5805, 0.208], ["O", 0.117, 0.4195, 0.1841], ["O", 0.6662, 0.4966, 0.9977], ["O", 0.3053, 0.5709, 0.0904], ["O", 0.72, 0.0355, 0.0059], ["Lu", 0.8403, 0.8894, 0.952], ["Lu", 0.6923, 0.397, 0.1769], ["Lu", 0.7727, 0.2559, 0.478], ["Lu", 0.2509, 0.0252, 0.6811], ["O", 0.325, 0.8812, 0.7616], ["O", 0.5016, 0.4201, 0.1907], ["Lu", 0.4834, 0.3544, 0.3628], ["Lu", 0.1478, 0.2971, 0.7557], ["O", 0.6912, 0.3987, 0.372], ["Lu", 0.2977, 0.5201, 0.858], ["O", 0.5826, 0.7815, 0.3911], ["Lu", 0.9314, 0.7619, 0.4555], ["O", 0.3645, 0.7126, 0.5907], ["O", 0.0842, 0.9399, 0.6908], ["Lu", 0.8641, 0.3009, 0.7377], ["Si", 0.6296, 0.0851, 0.1116], ["O", 0.7041, 0.1974, 0.1691], ["Lu", 0.1794, 0.7651, 0.6928], ["O", 0.1426, 0.1163, 0.3863], ["O", 0.0067, 0.1927, 0.6813], ["O", 0.817, 0.8622, 0.3142], ["O", 0.5013, 0.743, 0.1217], ["O", 0.0213, 0.8537, 0.9824], ["O", 0.299, 0.4037, 0.3408], ["Lu", 0.6143, 0.3647, 0.8771], ["O", 0.7612, 0.1596, 0.6535], ["O", 0.4316, 0.6578, 0.892], ["O", 0.2875, 0.9367, 0.2982], ["Lu", 0.2998, 0.5393, 0.5201], ["Lu", 0.7497, 0.7908, 0.7106], ["Lu", 0.2979, 0.3838, 0.1357], ["O", 0.1883, 0.7079, 0.8928], ["O", 0.8301, 0.0805, 0.4407], ["Si", 0.1839, 0.9742, 0.3909], ["O", 0.4148, 0.1679, 0.3369], ["O", 0.503, 0.9852, 0.4726], ["Lu", 0.1618, 0.5989, 0.2537]]}, "structure_after_r2scan": {"lattice_angstrom": [[11.223, 0.052, 0.031], [0.052, 11.169, 0.245], [0.031, 0.245, 11.526]], "sites_fractional": [["O", 0.996, 0.4247, 0.7898], ["Lu", 0.6706, 0.0756, 0.7989], ["Lu", 0.13, 0.3244, 0.407], ["Lu", 0.6887, 0.9382, 0.4248], ["O", 0.8338, 0.9667, 0.7839], ["O", 0.2865, 0.6627, 0.3796], ["O", 0.7609, 0.2417, 0.8831], ["Lu", 0.3937, 0.8093, 0.4314], ["Lu", 0.0238, 0.5141, 0.613], ["Lu", 0.3385, 0.7704, 0.0307], ["O", 0.9766, 0.0478, 0.1339], ["O", 0.0175, 0.7037, 0.6042], ["Lu", 0.6627, 0.5311, 0.5543], ["Lu", 0.9219, 0.0306, 0.6339], ["O", 0.2985, 0.9529, 0.0505], ["O", 0.1519, 0.7438, 0.121], ["O", 0.8155, 0.7796, 0.102], ["O", 0.2331, 0.9202, 0.5172], ["Lu", 0.145, 0.0701, 0.0063], ["O", 0.0072, 0.6078, 0.0026], ["Lu", 0.5024, 0.5604, 0.0564], ["Lu", 0.8841, 0.5068, 0.3464], ["O", 0.6046, 0.9028, 0.756], ["O", 0.5146, 0.1419, 0.0532], ["O", 0.6242, 0.6695, 0.663], ["Lu", 0.3867, 0.0519, 0.1813], ["O", 0.0662, 0.5074, 0.4221], ["Lu", 0.817, 0.6045, 0.0277], ["O", 0.2726, 0.1876, 0.0947], ["Lu", 0.4767, 0.2995, 0.6491], ["O", 0.8506, 0.4078, 0.5686], ["O", 0.59, 0.9807, 0.207], ["Lu", 0.9567, 0.1069, 0.3126], ["O", 0.6408, 0.4001, 0.6985], ["O", 0.0498, 0.9158, 0.3597], ["O", 0.8112, 0.6211, 0.466], ["O", 0.5669, 0.2141, 0.4899], ["Lu", 0.8623, 0.1904, 0.0323], ["O", 0.8149, 0.8767, 0.5555], ["O", 0.4454, 0.4036, 0.9566], ["O", 0.214, 0.3806, 0.9463], ["Si", 0.4561, 0.1192, 0.4671], ["Lu", 0.6639, 0.7598, 0.2252], ["O", 0.8672, 0.3756, 0.0837], ["Si", 0.0912, 0.7257, 0.9928], ["O", 0.231, 0.1335, 0.8407], ["Lu", 0.0402, 0.4101, 0.0085], ["O", 0.0276, 0.2217, 0.9534], ["O", 0.5238, 0.2016, 0.8081], ["Lu", 0.4728, 0.769, 0.7378], ["O", 0.474, 0.4589, 0.5211], ["O", 0.9355, 0.2925, 0.3571], ["Lu", 0.9708, 0.8419, 0.1919], ["O", 0.3651, 0.1525, 0.5727], ["O", 0.984, 0.6732, 0.285], ["O", 0.8008, 0.7219, 0.8777], ["O", 0.1653, 0.3694, 0.5792], ["O", 0.201, 0.5686, 0.6951], ["O", 0.339, 0.3602, 0.7535], ["Lu", 0.3742, 0.2292, 0.9227], ["O", 0.7455, 0.5733, 0.2066], ["O", 0.1166, 0.4205, 0.1815], ["O", 0.6704, 0.4884, 0.9991], ["O", 0.3119, 0.5701, 0.0965], ["O", 0.7206, 0.031, 0.0042], ["Lu", 0.8415, 0.8851, 0.949], ["Lu", 0.6969, 0.3859, 0.1789], ["Lu", 0.7689, 0.2572, 0.4783], ["Lu", 0.2419, 0.0321, 0.6828], ["O", 0.3218, 0.8839, 0.7558], ["O", 0.5041, 0.4092, 0.1877], ["Lu", 0.4812, 0.3587, 0.3638], ["Lu", 0.1446, 0.3, 0.7632], ["O", 0.686, 0.3972, 0.3686], ["Lu", 0.3023, 0.5225, 0.8543], ["O", 0.5796, 0.7766, 0.3886], ["Lu", 0.9299, 0.7662, 0.4518], ["O", 0.3641, 0.7109, 0.5948], ["O", 0.0792, 0.9394, 0.6911], ["Lu", 0.8612, 0.3037, 0.7307], ["Si", 0.6344, 0.0808, 0.1101], ["O", 0.7167, 0.185, 0.1679], ["Lu", 0.1784, 0.7675, 0.6868], ["O", 0.1352, 0.1176, 0.3926], ["O", 0.0084, 0.1929, 0.6828], ["O", 0.8155, 0.8667, 0.309], ["O", 0.5096, 0.7382, 0.1168], ["O", 0.0253, 0.8582, 0.9811], ["O", 0.2941, 0.407, 0.3397], ["Lu", 0.6167, 0.3658, 0.875], ["O", 0.7602, 0.161, 0.6514], ["O", 0.4351, 0.6611, 0.8923], ["O", 0.2859, 0.9421, 0.3063], ["Lu", 0.2974, 0.5383, 0.5273], ["Lu", 0.752, 0.7913, 0.7116], ["Lu", 0.298, 0.3803, 0.1398], ["O", 0.192, 0.7088, 0.8944], ["O", 0.8239, 0.0829, 0.4354], ["Si", 0.1789, 0.9748, 0.3957], ["O", 0.4145, 0.1698, 0.3378], ["O", 0.5001, 0.9826, 0.4734], ["Lu", 0.1653, 0.5941, 0.2596]]}, "run_times": ["r²SCAN and HSE06 on the channel's crystal in our DFT code (4 atoms): 11 s on 16 vCPUs (Intel Xeon).", "melt, quench and vibrations of the glass with PET-MAD, 6 runs (102 atoms): 2,100 to 2,197 s each on 4 vCPUs (AMD EPYC).", "r²SCAN relaxation of the glass in our DFT code, 6 runs (102 atoms): 210 to 1,377 s each on 16 vCPUs (AMD EPYC, Intel Xeon).", "levels of the glass in our DFT code, once with HSE06 and twice with dielectric-dependent PBE0, 6 runs (102 atoms): 785 to 1,165 s each on 16 vCPUs (AMD EPYC, Intel Xeon).", "melt and quench of the insulator on the channel with PET-MAD, 10 runs (279 atoms): 809 to 3,056 s each on 16 vCPUs (AMD EPYC, Intel Xeon).", "r²SCAN relaxation of the stack in our DFT code, 10 runs (369 atoms): 458 to 1,042 s each on 16 vCPUs (Intel Xeon)."]}